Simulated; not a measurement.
{"formula": "CaMnO2", "space_group": "P2_1/m", "property": "altermagnetism and spin splitting", "method": {"name": "r²SCAN+U (U = 1.7 eV on Mn)", "program": "dft", "known_error": "Its classing of a given order agreed with a second analysis for all 137 antiferromagnets in our tests, so it is as sure as the calculated order and structure."}, "notes": ["These values belong to the calculated collinear order, which may well not be the real one, and another order would have others.", "The remaining notes are on the crystal's structure and ground state.", "In our tests on oxides of divalent Mn or Ni, the gap in r²SCAN with a U was mostly too narrow, by up to 1.8 eV.", "r²SCAN+U can choose the wrong magnetic order, or give one to a crystal that really has none."], "caution": "The crystal's structure or ground state is in some doubt; see the notes after the results.", "values": {"is_altermagnet": false, "largest_spin_moment_within_a_sphere_μB": 4.27}, "structure": {"cell": {"a": 7.972, "b": 3.284, "c": 8.003, "beta": 109.94}, "sites": [["Ca", "2e", 0.0648, 0.25, 0.1868], ["Ca", "2e", 0.8017, 0.25, 0.4297], ["Mn", "2e", 0.3197, 0.25, 0.9443], ["Mn", "2e", 0.5633, 0.25, 0.6886], ["O", "2e", 0.0678, 0.25, 0.6932], ["O", "2e", 0.3255, 0.25, 0.4388], ["O", "2e", 0.5536, 0.25, 0.1794], ["O", "2e", 0.8005, 0.25, 0.936]], "relaxed_in": "r²SCAN+U (U = 1.7 eV on Mn)", "starting_structure": "a calculated one from the Materials Project"}, "ground_state": {"method": "r²SCAN+U", "program": "dft", "energy_above_hull_meV_per_atom": 23, "magnetic_order": "antiferromagnetic"}, "notes_on_the_results": {"notes": ["In the calculated order, spins are opposed in half of the Mn1–Mn1 pairs at 3.16 Å and in half of the Mn1–Mn2 pairs at 3.21 Å. An element's sites are numbered as they come in the structure. The real crystal's pattern can be another.", "It isn't an altermagnet, since a translation takes one spin's atoms to the other's, which makes the two spins' bands the same at every k-point. None of the orders that were searched is one.", "The remaining notes are on the crystal's structure and ground state.", "In its magnetic order, a distortion shifts atoms by up to 0.03 Å, which is averaged out in the structure that is given."]}}